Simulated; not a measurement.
{"subject": "Diffusion of one Rh adatom on bare MgO(100)", "series": ["Adatoms on bare MgO(100), in which the adatom changes", "Rh adatoms on bare faces of compounds and semiconductors, in which the substrate changes"], "substrate": "The cell has Mg₄₈O₄₈ and one adatom, in 11.87 × 11.87 Å at 90°, and is 19.7 Å high. The slab was cut from the bulk crystal, with 3 planes, of which the lowest is held. Its back is bare. Its lattice constants are r²SCAN+rVV10's. The clean slab was relaxed in each semilocal method, also from one random shake, which found nothing lower by over 0.02 eV.", "method": {"r²SCAN+rVV10": "Plane-wave PAW in the DFT code, with a cutoff of 570 eV (the middle of a smooth one), 2 × 2 k-points shifted off Γ, Gaussian smearing of 0.01 eV extrapolated to zero, and a dipole correction. Spin is collinear, with a free moment. Each site and saddle is converged to 0.03 eV/Å on DFT's own forces, and each saddle's DFT curvature along its path is negative or nearly zero, unless a doubt says otherwise. Forces had an SCF tolerance of 1e-6 eV an atom, which is looser than the default. Each energy had the default, and the program's search for lower electronic states.", "rev-vdW-DF2": "Converged in the same way in the same cell, with a cutoff of 510 eV. Its points began at r²SCAN+rVV10's, and it had no search of its own for other sites or paths.", "PBEsol": "Converged in the same way in the same cell, with a cutoff of 510 eV. Its points began at r²SCAN+rVV10's, and it had no search of its own for other sites or paths.", "HSE06+D3(BJ)": "Single points on r²SCAN+rVV10's structures, at 510 eV, with the search for lower electronic states. D3 has its published weights, under which its coefficients can jump along a path, so the barriers are HSE06's without it. Only each route's highest saddle was repeated.", "search": "The learned potential PET-MAD-S v1.6.0 and then PET-OMat-S v1.0.0, corrected to this case's 16 r²SCAN+rVV10 points, proposed the structures. From 6 unlike places it found 1 site and traced 1 path between sites. Exchange with the surface's atoms isn't covered. Every energy here is DFT's, but which sites a saddle joins, and the stability of each point in other directions, rest on that corrected potential. Routes that stop at a minimum beneath the surface weren't sought.", "left_out": "The energies have no zero-point or thermal part, and no spin–orbit coupling. The cell is neutral, and the surface has no defects but those named."}, "known_errors": ["Against 87 measured barriers on flat faces, mostly of metals, r²SCAN+rVV10's median error is 26% (0.08 eV), more often too high than too low, which misses our mark of 20%. Between cases that share an adatom or a substrate and differ by over 0.1 eV, it has the right order in 169 of 186 pairs, with a mean error of 47% of the mean difference. The measurements have errors too, and those of different laboratories sometimes differ severalfold. Only 9 of them aren't on metals (Ge(001), Si(001), TiO2(110), graphene), and there the median error is 31% (0.09 eV), or 26% in PBEsol.", "Against 26 measured adsorption energies of metal atoms, nearly all on metals, r²SCAN+rVV10's median error is 26% (0.53 eV; always guessing the measured median gives 15%), and it binds too strongly in 21. That misses our mark of 10%.", "A harder search from other starts, begun on another potential, was made for 19 random cases of this sort (4 slower ones, on the less symmetric faces above all, had not ended, and may do worse). It changed 1 of 18 barriers by over 0.03 eV (+0.12 eV), and 3 more had a value in only one of the searches. Rearranged structures are only met by chance, and it met one over 0.1 eV below the usual search's lowest in 4 of those cases. In one its lowest site was 0.1 eV (3%) lower.", "Thicker or wider slabs of this sort weren't tried with an adatom."], "meanings": "An adsorption energy is from the clean slab and the free atom, and is negative where the atom binds. A barrier for hopping is the highest saddle on the lowest route that was found from the adatom's lowest site to a copy of it, less that site's energy. A structure counts as rearranged, and not as a site, if an atom of the slab has left its place, or if the adatom lies over 2 Å below where it would touch the slab from above (by covalent radii).", "energies_eV": {"barrier for hopping, in the easiest direction": {"r²SCAN+rVV10": 0.139, "rev-vdW-DF2": 0.138, "PBEsol": 0.128, "HSE06": 0.13}, "adsorption energy": {"r²SCAN+rVV10": -1.516, "rev-vdW-DF2": -1.721, "PBEsol": -1.972, "HSE06+D3(BJ)": -1.468}}, "agreement_between_methods": ["The barrier for hopping spans 0.011 eV among these 4 methods, or 8% of their mean size.", "The adsorption energy spans 0.504 eV among these 4 methods, or 30% of their mean size.", "They agree on the sign of each energy that more than one of them gives."], "rates_per_second": {"about": "At 25, 100, 250 and 400 °C, for crossing one copy of that saddle from the site that its barrier counts from, by transition-state theory with no tunnelling or recrossing. Every method takes r²SCAN+rVV10's prefactors, which treat the adatom alone, on a held slab, as a quantum harmonic oscillator. The prefactors haven't been checked against measurements, and an error of 0.1 eV in a barrier changes a rate 49-fold at 25 °C and 5.6-fold at 400 °C.", "hopping, in the easiest direction": {"prefactor": "8.0e11, 8.0e11, 8.0e11, 8.0e11 (from vibrations of 1.4, 1.4 and 5.4 THz at the site, and 3.3 and 4.2 THz across the saddle)", "note": "The barrier is under 3 kT from 250 °C in PBEsol and HSE06, and from 400 °C in r²SCAN+rVV10 and rev-vdW-DF2. The motion is then no longer by separate hops, and the rate is only a scale.", "r²SCAN+rVV10": "3.6e9, 1.1e10, 3.7e10, 7.3e10", "rev-vdW-DF2": "3.7e9, 1.1e10, 3.7e10, 7.4e10", "PBEsol": "5.5e9, 1.5e10, 4.7e10, 8.8e10", "HSE06": "5.1e9, 1.4e10, 4.5e10, 8.5e10", "fastest_over_slowest": "1.5, 1.4, 1.3, 1.2"}}, "routes_in_r²SCAN+rVV10": {"barrier for hopping, in the easiest direction": "Routes of this height span the whole plane. On the corrected potential one of them has 1 move, of 3.0 Å, and advances by (0.0, 3.0) Å."}, "sites_and_saddles_in_r²SCAN+rVV10": {"lowest site": {"nearest_neighbours_A": "1 O at 2.04, 1 Mg at 2.95, 2 Mg at 2.96, 1 Mg at 2.98", "height_over_the_clean_slab's_outermost_atom_A": 2.03, "most_displaced_atom_of_the_slab": "Mg, by 0.06 Å", "adatom's_Bader_charge_e": -0.23, "adatom's_Hirshfeld_moment_muB": 1.05, "cell's_moment_muB": 1.0, "highest_filled_and_lowest_empty_level_at_the_sampled_k_points_from_the_vacuum_eV": {"r²SCAN+rVV10": [-4.03, -3.1], "HSE06+D3(BJ)": [-4.28, -2.04]}, "atoms_around_the_adatom_A": "Rh 0.00 0.00 0.00; O 0.02 -0.02 -2.04; Mg -1.50 1.50 -2.04; Mg 1.53 1.50 -2.04; Mg -1.50 -1.54 -2.04; Mg 1.54 -1.54 -2.04; O 0.02 2.96 -2.04; O -2.96 -0.02 -2.04; O 2.99 -0.02 -2.04; O 0.02 -2.99 -2.04; Mg 0.02 -0.02 -4.17"}, "saddle of the hop": {"energy_over_the_lowest_site_eV": 0.139, "nearest_neighbours_A": "2 O at 2.34, 2 Mg at 2.49", "height_over_the_clean_slab's_outermost_atom_A": 1.87, "most_displaced_atom_of_the_slab": "Mg, by 0.12 Å", "adatom's_Bader_charge_e": -0.21, "adatom's_Hirshfeld_moment_muB": 1.0, "cell's_moment_muB": 1.0, "highest_filled_and_lowest_empty_level_at_the_sampled_k_points_from_the_vacuum_eV": {"r²SCAN+rVV10": [-3.53, -2.32], "HSE06+D3(BJ)": [-4.02, -1.91]}, "adatom's_rough_share_of_the_motion_along_the_path": 0.98, "atoms_around_the_adatom_A": "Rh 0.00 0.00 0.00; O -1.49 0.00 -1.81; O 1.49 0.00 -1.81; Mg 0.00 -1.60 -1.91; Mg 0.00 1.60 -1.91; Mg -2.97 1.50 -1.88; Mg -2.97 -1.50 -1.88; Mg 2.97 -1.50 -1.88; Mg 2.97 1.50 -1.88; O -1.50 3.00 -1.90; O -1.50 -3.00 -1.90; O 1.50 3.00 -1.90; O 1.50 -3.00 -1.90"}}, "clean_surface": {"band_edges_on_a_Γ_centred_2x2_mesh_from_the_vacuum_eV": {"r²SCAN+rVV10": [-5.46, -1.36], "HSE06+D3(BJ)": [-6.11, -1.22]}, "the_same_at_the_k_points_of_the_adatom's_runs,_which_can_miss_the_edges": {"r²SCAN+rVV10": [-5.54, -1.15], "HSE06+D3(BJ)": [-6.19, -1.01]}}, "free_atom": {"moment_muB": {"r²SCAN+rVV10": 3.0, "rev-vdW-DF2": 3.0, "PBEsol": 3.0, "HSE06+D3(BJ)": 3.0}}, "run_times": ["r²SCAN+rVV10 relaxation of a clean slab (96 atoms): 101 s on 16 vCPUs (AMD EPYC).", "search for sites and paths on the learned potential PET-MAD-S v1.6.0 (97 atoms): 73 s on 8 vCPUs (Intel Xeon).", "r²SCAN+rVV10 single points that steer the search in the DFT code, 3 runs (97 atoms): 104 to 964 s each on 16 vCPUs (AMD EPYC, Intel Xeon).", "search for sites and paths on the learned potential PET-OMat-S v1.0.0, corrected to the DFT points so far, 2 runs (97 atoms): 119 to 218 s each on 8 vCPUs (AMD EPYC).", "r²SCAN+rVV10 points that settle a minimum, and its search for lower states, in the DFT code (97 atoms): 596 s on 16 vCPUs (AMD EPYC).", "r²SCAN+rVV10 points that settle a saddle, and its search for lower states, in the DFT code, 2 runs (97 atoms): 416 to 461 s each on 16 vCPUs (AMD EPYC, Intel Xeon).", "r²SCAN+rVV10 single point of a clean slab, with the search for lower states, in the DFT code (96 atoms): 78 s on 16 vCPUs (AMD EPYC).", "r²SCAN+rVV10 states of a free atom in the DFT code (1 atoms): 56 s on 8 vCPUs (AMD EPYC).", "r²SCAN+rVV10 single point of a clean slab, for its band edges, in the DFT code (96 atoms): 11 s on one H200.", "r²SCAN+rVV10 single points for the adatom's vibrations in the DFT code, 2 runs (97 atoms): 358 to 622 s each on 16 vCPUs (AMD EPYC 9755, AMD EPYC 9R45).", "rev-vdW-DF2 relaxation of a clean slab, 2 runs (96 atoms): 23 to 86 s each on 16 vCPUs (AMD EPYC).", "rev-vdW-DF2 single point of a clean slab, with the search for lower states, in the DFT code (96 atoms): 56 s on 16 vCPUs (AMD EPYC).", "rev-vdW-DF2 states of a free atom in the DFT code (1 atoms): 38 s on 8 vCPUs (AMD EPYC).", "rev-vdW-DF2 points that settle a minimum, and its search for lower states, in the DFT code (97 atoms): 503 s on 16 vCPUs (Intel Xeon).", "rev-vdW-DF2 points that settle a saddle, and its search for lower states, in the DFT code (97 atoms): 380 s on 16 vCPUs (Intel Xeon).", "PBEsol relaxation of a clean slab, 2 runs (96 atoms): 11 to 59 s each on 16 vCPUs (AMD EPYC).", "PBEsol single point of a clean slab, with the search for lower states, in the DFT code (96 atoms): 64 s on 16 vCPUs (AMD EPYC).", "PBEsol states of a free atom in the DFT code (1 atoms): 18 s on 8 vCPUs (AMD EPYC).", "PBEsol points that settle a minimum, and its search for lower states, in the DFT code (97 atoms): 740 s on 16 vCPUs (Intel Xeon).", "PBEsol points that settle a saddle, and its search for lower states, in the DFT code (97 atoms): 288 s on 16 vCPUs (AMD EPYC).", "HSE06+D3(BJ) single point of a clean slab, with the search for lower states, in the DFT code (96 atoms): 37 s on one H200.", "HSE06+D3(BJ) states of a free atom in the DFT code (1 atoms): 57 s on 8 vCPUs (AMD EPYC).", "HSE06+D3(BJ) single point of a clean slab, for its band edges, in the DFT code (96 atoms): 11 s on one H200.", "HSE06+D3(BJ) single points, with the search for lower states, in the DFT code (97 atoms): 3,105 s on 32 vCPUs (Intel Xeon)."]}